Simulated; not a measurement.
{"formula": "Ba3Zr2S7", "space_group": "P4_2/mnm", "property": "relaxed structure and ground state", "method": {"name": "PBE", "program": "dft", "in_general": "The crystal is relaxed with density functional theory in a plane-wave PAW code, using PBE, a GGA functional, with spin. DFT starts from a learned potential's guess (PET-MAD or PET-OMat) where that lies near the starting structure, and from the starting structure too where the guess goes far. A few collinear magnetic orders are tried wherever a moment survives, and the relaxation keeps the starting symmetry unless such an order lowers it. All this is at 0 K, for perfectly ordered crystals, without zero-point energy, spin–orbit coupling, a Hubbard U or long-range dispersion forces."}, "values": {"volume_Å3_per_atom": 27.05, "density_g_per_cm3": 4.19, "formation_energy_eV_per_atom": -1.913, "band_gap_eV": 0.84, "least_direct_gap_eV": 0.98, "magnetic_order": "none"}, "structure": {"cell": {"a": 7.147, "c": 25.413}, "sites": [["Ba", "4f", 0.2451, 0.2451, 0], ["Ba", "8j", 0.2656, 0.2656, 0.1811], ["Zr", "8j", 0.2509, 0.2509, 0.4], ["S", "4e", 0, 0, 0.1134], ["S", "4e", 0, 0, 0.4185], ["S", "4g", 0.2046, 0.7954, 0], ["S", "8h", 0, 0.5, 0.0959], ["S", "8j", 0.2127, 0.2127, 0.3019]], "relaxed_in": "PBE", "starting_structure": "a measured one from the Crystallography Open Database", "before_relaxation": {"space_group": "P4_2/mnm", "cell": {"a": 7.057, "c": 25.371}, "sites": [["Ba", "4f", 0.2462, 0.2462, 0], ["Ba", "8j", 0.2605, 0.2605, 0.1815], ["Zr", "8j", 0.2503, 0.2503, 0.4002], ["S", "4e", 0, 0, 0.1089], ["S", "4e", 0, 0, 0.4159], ["S", "4g", 0.2141, 0.7859, 0], ["S", "8h", 0, 0.5, 0.0955], ["S", "8j", 0.2218, 0.2218, 0.302]]}}, "measured": ["Measured at 153 K: a = 7.057 Å and c = 25.371 Å (Hung et al., Acta Crystallographica C, 1997; COD 2006288). The relaxed volume is 2.7% larger. In the measured cell, the relaxed fractional coordinates put every atom within 0.12 Å of its measured place."], "notes_on_the_results": {"notes": ["Relaxed Ba₃Zr₂S₇: space group P4_2/mnm, 48 atoms in the primitive cell, 27.05 Å³ per atom, 4.19 g/cm³", "Neighbours: Ba1 has 12 S at 3.23 to 3.94 Å [distorted BaS₁₂ cuboctahedron]. Ba2 has 9 S (7 at 3.12 to 3.47 and 2 at 3.98 Å). Zr has 6 S at 2.52 to 2.58 Å [ZrS₆ octahedron]. S1 and S3 have 2 Zr at 2.54 to 2.58 Å (160 to 165° apart) and 4 Ba (2 at 3.19 to 3.23 and 2 at 3.80 to 3.94 Å). S2 and S4 have 2 Zr at 2.53 to 2.58 Å (159 to 175° apart) and 4 Ba at 3.31 to 3.51 Å. S5 has 1 Zr at 2.52 Å and 5 Ba (1 at 3.12, 2 at 3.23 and 2 at 3.98 Å).", "Formation energy: −1.913 eV per atom, from bcc Ba (space group Im-3m), hcp Zr (space group P6_3/mmc) and orthorhombic S₈ (space group Fddd).", "Magnetism: no moments survive from a start with parallel spins.", "Band gap (PBE): 0.84 eV, indirect, from M to Γ. The least direct gap is 0.98 eV, at Γ."]}, "run_times": {"this_calculation": ["The learned potential PET-MAD, first guess at the structure, which DFT may not use (48 atoms): 22 s on 4 vCPUs (AMD EPYC).", "PBE single point, 3 runs (48 atoms): from 12 s (32 k-points) to 22 s (16 k-points, spin-polarised) on 16 vCPUs, summing to 50 s.", "PBE relaxation (48 atoms, 16 k-points, 5 steps): 42 s on 16 vCPUs (Intel Xeon).", "PBE single point with band energies, 2 runs (48 atoms, 18 k-points): 11 s (bands at 6 k-points) and 28 s (bands at 24 k-points) on 16 vCPUs.", "Together these used 36 vCPU-minutes."]}}